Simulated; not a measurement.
{"property": "capture of carriers at a defect's level", "host": "wurtzite GaN", "formula": "GaN", "space_group": "P6_3mc", "defect": "Be on a site of Ga next to Li on a site of Ga", "symbol": "Be_Ga–Li_Ga", "level": "(-1/-2)", "series": ["Capture at the levels of Be_Ga–Li_Ga in wurtzite GaN", "Capture at the (-1/-2) level of Be_Ga in wurtzite GaN, alone and with a neighbouring defect", "Capture at the (-1/-2) level of Li_Ga in wurtzite GaN, alone and with a neighbouring defect"], "method": "Every value is calculated by DFT, and not measured, in our plane-wave PAW DFT code. Each is under its method's name: the screened hybrid HSE06; DD-r²SCAN, which is r²SCAN with a share of 1/ε∞ = 0.184 of unscreened exact exchange; the middle-range hybrid HISS; or plain r²SCAN, whose gap is too narrow. The cell has 156 sites, on r²SCAN's lattice, with one mean-value k-point and smooth cutoffs centred on 480 eV (HSE06 and HISS) and 510 eV (DD-r²SCAN and r²SCAN). Each charge's start came from a search of many sites, shapes and spins in r²SCAN and HSE06, on an earlier build. HSE06 relaxed those starts. To find two states that a downhill path joins, one charge's structure is then given the other charge and relaxed. Each method relaxed both states at those spins, and followed each along the line through the minima, with closed shells kept unpolarised. Lower electronic states were searched for at both minima's structures, and not at the other points. The points take a looser SCF tolerance than the default, which moved a test's energy by under 0.2 meV. Where the carrier leaves its orbital on the defect, the difference of the two curves is extended as a straight line. Levels have Kumagai and Oba's correction (Phys. Rev. B 89, 195205), and count from that method's own band edges. The ions beyond the cell are added, as a second vibration that a point charge displaces, to the relaxation energies, Huang–Rhys factors, light, barriers and cross-sections. Cross-sections follow Alkauskas, Yan and Van de Walle (Phys. Rev. B 90, 075202), on each method's anharmonic curves. All take HSE06's electron–phonon coupling with the bands within 26 meV of the edge, uncorrected for the cell's charge, and a point charge's Sommerfeld factor at HSE06's harmonic mean mass. That analysis is by our own code. There is no spin–orbit coupling, dispersion term, vibrational entropy or narrowing of the gap by vibrations.", "lab_check": {"result": "This kind missed most of the marks that were set before it was compared with measurements. Only its levels passed. The figures are HSE06's, mostly for Si, Ge and GaN, and no gate oxide or silicon nitride was checked.", "levels": "Passed in HSE06 and DD-r²SCAN, and missed in the other two. 55 of 57 were found, and missed by 0.13 eV on average (10% of the gap), and by up to 0.67. DD-r²SCAN's missed by 0.13, HISS's by 0.18 and r²SCAN's by 0.28. Differences within a host missed by 0.14 eV, which is 90% of their mean size, though those over 0.2 eV had the right sign in 93% of pairs. The only three in oxides (Ga₂O₃ and ZnO) were all about 0.4 eV too shallow (34 to 71% of their depth). HSE06's gaps of GaN and AlN are 8% too narrow, and the other hybrids' 5 to 16% too wide. Oxides' gaps may be further off.", "relaxation_energies": "Missed. 20 were too large by 0.17 eV on average (53% of the measured mean), as an offset and not a factor, and the other hybrids' were larger still. In GaN about 0.07 eV of that comes from how the measured ones are defined. Changes within a host were good to 28%, and those over 0.1 eV had the right sign in 96% of pairs. Ten phonon energies were 37% too low, largely as they leave out the ions beyond the cell.", "light": "Missed. All 16 energies were too low, by 0.45 eV on average (17%; DD-r²SCAN's missed by 12% and HISS's by 11%) and by up to 1.3 in ZnO, though changes over 0.2 eV within a host all had the right sign. Ten widths in GaN were within 11% on average, but their order was unreliable.", "cross_sections": "Missed badly. 30 of 44 got a value. The 16 that release under three times their relaxation energy were off by a median factor of 10, and by up to 10⁵. The other 14 were off by a median factor of about 6,000, and by up to 10¹⁰ or more, nearly all too low, as were all 7 at attractive centres.", "barriers": "Missed. The cross-sections' own had a value for only 11, which missed by 0.02 eV on average, or as much as their size. Of the 16 classical barriers on the curves, 8 were under 0.1 eV, and the rest were 0.12 to 2.3 eV. So a high barrier or a small cross-section here doesn't show that the real capture is slow."}, "known_error": "A random sample, of 69 levels of 25 defects, was repeated in HSE06 in a cell about twice as large, at one k-point. In gaps over 2 eV the levels moved by 0.3% of the gap on average, the relaxation energies by 1.5% of their mean and the barriers by 5% of theirs. In narrower gaps those were 1.3%, 7% and 27%, the last mostly in a few cases. Cross-sections typically moved under twofold, but at worst by over 10⁵ (in Ge). By the later, fuller set of those repeats, about one in nine distances between the minima, and one in seven Huang–Rhys factors, moved by 10% or more. Searching 26 crossings in all coordinates changed their barriers by about 20% of their mean, and lowered 5 by over 0.1 eV. In a small cell, VASP's HSE06 repeated 172 sums of the two relaxation energies to 0.3% of their mean in the wider gaps, and to 0.5% in the narrower. In one more it ended in another electronic state, and was 55% higher. A barrier that rests on an extended curve is rough. Searching 61 defects again, with three times the random moves, found a lower state at 7 of their 183 stable charges (4%).", "definitions": "Q is the mass-weighted distance along the straight line from the higher charge's minimum (x = 0) to the lower's (x = 1). A charge's relaxation energy is its energy at the other's structure above its own minimum. Its phonon energy is from the cell's curvature along Q about that minimum, and its Huang–Rhys factor counts the phonons in its relaxation. A barrier on the curves is the least classical energy at which the two states meet, with the carrier at its band's edge. Tunnelling or a crossing off the line can make a real activation energy far lower, and a repulsive centre's field adds to it. Marcus's is (released − λ)²/4λ, for the mean relaxation energy λ, where the two are within twofold. A capture is inverted if it releases more than the final charge's relaxation energy. Light's energies are vertical ones, between the level and that band's edge. They're given where they lie in the gap and both charges keep the carrier on the defect, and don't show that it glows. A width is at half height, for a Gaussian. It takes one vibration along the line for all those in the cell, and so is narrower than they would give wherever soft and stiff ones both take part. A cross-section is for direct capture by many phonons alone, into one final structure, and is the coefficient over √(3kT/m), with the density-of-states mass. It leaves out capture through excited or hydrogen-like states, other vibrations, Auger capture and light, so a real one can be far larger. The carrier is taken to be in its band, though many oxides trap holes by themselves. A host's atom between the sites, with an empty site beside it, has sometimes just swung aside by about 1 Å, with its bonds whole. A small v is a vacancy.", "notes_with_values_in_HSE06_unless_they_name_another_method": ["Some of these results are doubtful; see the notes after them."], "band_gap_eV": {"HSE06": 3.21, "DD-r²SCAN": 3.69, "HISS": 4.06, "r²SCAN": 2.36}, "level_above_valence_band_eV": {"HSE06": 0.96, "DD-r²SCAN": 1.24, "HISS": 1.36, "r²SCAN": 0.55}, "distance_between_the_minima_u½Å": {"HSE06": 1.77, "DD-r²SCAN": 1.83, "HISS": 1.94, "r²SCAN": 0.92}, "longest_move_of_an_atom_Å": {"HSE06": 0.24, "DD-r²SCAN": 0.25, "HISS": 0.28, "r²SCAN": 0.12}, "part_of_each_relaxation_energy_from_ions_beyond_the_cell_eV": 0.14, "states": [{"charge": -1, "net_spin_μB": 2, "structure_in_HSE06": "One Be lies on a 4-fold site of Ga, with 4 N at 1.79 to 1.82 Å. One Li lies on a 4-fold site of Ga, with 4 N at 1.92 to 2.35 Å. Those two atoms are 3.29 Å apart.", "relaxation_is_a_rough_one_from_an_extended_curve_in": "HSE06, DD-r²SCAN and r²SCAN", "relaxation_energy_eV": {"HSE06": 0.54, "DD-r²SCAN": 0.64, "HISS": 0.8, "r²SCAN": 0.22}, "phonon_energy_meV": {"HSE06": 35, "DD-r²SCAN": 36, "HISS": 38, "r²SCAN": 25}, "Huang_Rhys_factor": {"HSE06": 13.0, "DD-r²SCAN": 15.0, "HISS": 19.0, "r²SCAN": 4.5}}, {"charge": -2, "net_spin_μB": 1, "structure_in_HSE06": "One Be lies on a 4-fold site of Ga, with 4 N at 1.78 to 1.83 Å. One Li lies on a 4-fold site of Ga, with 4 N at 1.96 to 2.43 Å. Those two atoms are 3.36 Å apart.", "relaxation_energy_eV": {"HSE06": 0.77, "DD-r²SCAN": 0.82, "HISS": 0.93, "r²SCAN": 0.32}, "phonon_energy_meV": {"HSE06": 45, "DD-r²SCAN": 45, "HISS": 46, "r²SCAN": 44}, "Huang_Rhys_factor": {"HSE06": 16.0, "DD-r²SCAN": 17.0, "HISS": 19.0, "r²SCAN": 5.6}}], "electron_capture": {"reaction": "Be_Ga–Li_Ga(-1) + e⁻ → Be_Ga–Li_Ga(-2)", "centre": "repulsive", "energy_released_eV": {"HSE06": 2.26, "DD-r²SCAN": 2.45, "HISS": 2.69, "r²SCAN": 1.82}, "barrier_rests_on_an_extended_curve_in": "HSE06, DD-r²SCAN, HISS and r²SCAN", "Marcus's_barrier_eV": {"HSE06": 0.97, "DD-r²SCAN": 1.02, "HISS": 0.97, "r²SCAN": 2.23}, "emitted_light_eV": {"HSE06": 1.49, "DD-r²SCAN": 1.63, "HISS": 1.76, "r²SCAN": 1.49}, "its_width_at_0_K_eV": {"HSE06": 0.46, "DD-r²SCAN": 0.47, "HISS": 0.5, "r²SCAN": 0.37}, "absorbed_light_that_frees_the_carrier_eV": {"HISS": 3.49}, "direct_multiphonon_cross_section_at_300_K_cm²": {"HSE06": "under 1e-24", "DD-r²SCAN": "under 1e-24", "HISS": "under 1e-24", "r²SCAN": "under 1e-24"}, "in_HSE06": {"coupling_eV_per_u½Å": 0.0079, "coupling_taken_at": "Be_Ga–Li_Ga(-1)", "Sommerfeld_factor_at_300_K": 0.034}}, "hole_capture": {"reaction": "Be_Ga–Li_Ga(-2) + h⁺ → Be_Ga–Li_Ga(-1)", "centre": "attractive", "energy_released_eV": {"HSE06": 0.96, "DD-r²SCAN": 1.24, "HISS": 1.36, "r²SCAN": 0.55}, "barrier_rests_on_an_extended_curve_in": "HSE06, DD-r²SCAN, HISS and r²SCAN", "Marcus's_barrier_eV": {"HSE06": 0.03, "DD-r²SCAN": 0.09, "HISS": 0.07, "r²SCAN": 0.07}, "emitted_light_eV": {"HISS": 0.57}, "its_width_at_0_K_eV": {"HISS": 0.43}, "absorbed_light_that_frees_the_carrier_eV": {"HSE06": 1.73, "DD-r²SCAN": 2.06, "HISS": 2.3, "r²SCAN": 0.87}, "direct_multiphonon_cross_section_at_300_K_cm²": {"HSE06": 2.1e-14, "DD-r²SCAN": 3.8e-15, "HISS": 9.8e-15, "r²SCAN": 7.7e-15}, "its_range_among_the_hybrids_in_decades": 0.7, "in_HSE06": {"coupling_eV_per_u½Å": 0.026, "coupling_taken_at": "Be_Ga–Li_Ga(-1)", "Sommerfeld_factor_at_300_K": 23.0, "coefficient_at_300_K_cm³_per_s": 2.1e-07, "cross_section_cm²": {"150 K": 3.2e-14, "450 K": 1.9e-14}, "its_activation_energy_near_300_K_eV": -0.01}}, "agreement_between_methods": {"the_level_lies": {"in the gap's lower half": "HSE06, DD-r²SCAN, HISS and r²SCAN"}, "the_lower_barrier_on_the_curves_is": {"the hole's": "HSE06, DD-r²SCAN, HISS and r²SCAN"}, "the_electron's_capture_is": {"inverted": "HSE06, DD-r²SCAN, HISS and r²SCAN"}, "the_hole's_capture_is": {"inverted": "HSE06, DD-r²SCAN, HISS and r²SCAN"}, "range_of_λ_among_the_hybrids_as_percent_of_its_mean": 28}, "atoms_in_HSE06": {"orbital_that_takes_the_carrier": "By Löwdin's projections at x = 0.5 and one k-point, which can make like atoms differ, it has 58% on N7 (mostly p) and 6% on N8 (mostly p), and 7% on the half of the atoms that is furthest from the defect.", "bonds_and_near_distances_that_change_most_Å_from_-1_to_-2": ["N7–Li1 2.346 → 1.977", "N1–Li1 2.258 → 2.426", "N7–Ga1 1.955 → 1.888", "N7–Ga3 1.945 → 1.886", "Ga2–N7 1.946 → 1.889", "N6–Li1 1.937 → 1.984"], "columns": "atom | place at x = 0, in Å from the defect's middle | move to x = 1, in Å | moments at x = 0 and 1, in μB | Bader charges likewise", "nearest_atoms": ["Be1 | -0.82 -1.42 0.10 | -0.01 0.01 0.01 | 0.02 0.02 | 1.72 1.72", "Li1 | 0.82 1.42 -0.10 | 0.08 0.05 0.22 | 0.04 0.02 | 0.88 0.87", "N1 | -1.03 0.22 -0.59 | -0.01 -0.01 -0.01 | 0.72 0.73 | -1.39 -1.37", "N2 | 0.66 -2.22 -0.52 | 0.00 0.00 0.00 | 0.00 0.00 | -1.81 -1.81", "N3 | -0.83 -1.37 1.91 | 0.00 0.01 0.00 | 0.00 0.00 | -1.80 -1.80", "N4 | -2.33 -2.22 -0.53 | 0.00 -0.01 0.00 | 0.06 0.05 | -1.77 -1.77", "N5 | 2.40 0.45 -0.57 | 0.01 0.00 -0.02 | 0.04 0.01 | -1.74 -1.74", "N6 | 0.74 3.30 -0.57 | 0.01 0.02 -0.02 | 0.04 0.01 | -1.74 -1.74", "N7 | 0.76 1.41 2.25 | -0.01 0.00 -0.15 | 0.69 0.01 | -1.30 -1.74", "Ga1 | -0.88 0.41 2.62 | 0.08 0.05 -0.01 | 0.03 0.00 | 1.68 1.67", "Ga2 | 2.40 0.45 2.66 | -0.09 0.05 -0.02 | 0.02 0.00 | 1.69 1.68", "Ga3 | 0.76 3.31 2.67 | 0.00 -0.10 -0.02 | 0.02 0.00 | 1.69 1.68", "N8 | -0.83 0.48 4.59 | -0.01 -0.01 0.01 | 0.05 0.00 | -1.67 -1.70"]}, "curves_in_HSE06": {"columns": "x | Q in u½Å | the cell's energy in eV above its own minimum, of Be_Ga–Li_Ga(-1) | of Be_Ga–Li_Ga(-2). Brackets mark a point that the curve leaves out, as one charge's electrons are changing their state there or before it, and a dash one that wasn't obtained.", "points": ["-2.37 | -4.20 | 2.596 | –", "-1.73 | -3.07 | 1.397 | –", "-1.13 | -2.01 | 0.600 | –", "-0.56 | -0.99 | 0.146 | (1.214)", "0.00 | 0.00 | 0.000 | 0.627", "0.25 | 0.44 | 0.028 | 0.369", "0.50 | 0.89 | 0.109 | 0.172", "0.75 | 1.33 | 0.229 | 0.045", "1.00 | 1.77 | (0.350) | 0.000", "1.45 | 2.57 | (0.574) | 0.167", "1.83 | 3.25 | – | 0.639", "2.18 | 3.88 | – | 1.447", "2.52 | 4.47 | – | 2.658"]}, "host_crystal": {"primitive_cell_Å": ["3.1839 0.0000 0.0000", "-1.5920 2.7574 0.0000", "0.0000 0.0000 5.1846"], "supercell_matrix": [[3, -1, 1], [-2, -3, 2], [1, -2, -2]], "nearest_image_Å": 12.6, "means_over_directions_in_r²SCAN": {"optical_permittivity": 5.43, "static_permittivity": 9.95, "mean_longitudinal_optical_phonon_meV": 91}, "masses_of_one_band_and_valley_in_HSE06": {"electron": {"density_of_states": 0.2, "harmonic_mean": 0.2}, "hole": {"density_of_states": 1.4, "harmonic_mean": 0.51}}}, "notes_on_the_results": {"notes_with_values_in_HSE06_unless_they_name_another_method": ["Be_Ga–Li_Ga(-1) is never the lowest charge (a negative U), by at least 0.12 eV: 0 and -2 are equal at 1.08 eV from the valence band's edge."]}, "run_times": ["HSE06 relaxation and search for lower electronic states in our DFT code, 3 runs (156 atoms): 26 to 28 s each on one H100.", "HSE06 in our DFT code: both charges' relaxations, the points of both curves, and the searches for lower electronic states (156 atoms): 221 s on one H100.", "HSE06 relaxation of the perfect supercell, and band edges in the primitive cell, in our DFT code (156 atoms): 19 s on one H200.", "HSE06 electron–phonon couplings with the band edges in our DFT code (156 atoms): 156 s on one H100.", "DD-r²SCAN in our DFT code: both charges' relaxations, the points of both curves, and the searches for lower electronic states (156 atoms): 239 s on one H100.", "DD-r²SCAN relaxation of the perfect supercell, and band edges in the primitive cell, in our DFT code (156 atoms): 17 s on one H200.", "HISS in our DFT code: both charges' relaxations, the points of both curves, and the searches for lower electronic states (156 atoms): 316 s on one H100.", "HISS relaxation of the perfect supercell, and band edges in the primitive cell, in our DFT code (156 atoms): 28 s on one H200.", "r²SCAN in our DFT code: both charges' relaxations, the points of both curves, and the searches for lower electronic states (156 atoms): 1,090 s on 32 vCPUs (AMD EPYC 9755).", "r²SCAN relaxation of the perfect supercell, and band edges in the primitive cell, in our DFT code (156 atoms): 12 s on one H200."]}